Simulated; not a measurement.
{"formula": "Zr4Ni3Cu", "space_group": "Pmm2", "property": "magnetic ground state among collinear orders", "method": {"name": "r²SCAN", "program": "dft", "known_error": "On metals with no moment on V to Ni or in an f shell in our tests, it told rightly whether a magnet has a net moment or is an antiferromagnet in 4 of 7, gave moments to 7 of 18 that have no magnetic order, and made weak magnets' moments several times too large. Its competing phases and elements may have used any of our builds. Put on one zero, their energies agreed within 0.13 meV per atom in nine of ten, but about one magnetic run in fifty ended in another state."}, "notes": ["The moments are spins alone, and a site's is that within a sphere whose radius is about 0.4 of its atom's shortest bond.", "A label such as Zr1 counts that element's sites, in the structure's order.", "The polarisation is averaged over about 0.1 eV."], "caution": "Some of these results are doubtful; see the notes after them.", "values": {"magnetic_order": "ferromagnetic", "kind_of_order_is_decided_in_this_method": false, "net_moment_μB_per_formula_unit": 0.37, "magnetisation_T": 0.032, "site_moments_μB": {"Zr1": 0.11, "Zr4": 0.03, "Ni1": 0.05}, "spin_polarisation_at_fermi_level_percent": 9, "list_of_orders": [{"order": "parallel spins", "energy_meV_per_magnetic_atom": 0}, {"order": "no moments", "energy_meV_per_magnetic_atom": 8.8}]}, "structure": {"cell": {"a": 3.28, "b": 4.076, "c": 10.054}, "sites": [["Zr", "1a", 0, 0, 0], ["Zr", "1b", 0, 0.5, 0.2856], ["Zr", "1c", 0.5, 0, 0.505], ["Zr", "1d", 0.5, 0.5, 0.7775], ["Ni", "1a", 0, 0, 0.7232], ["Ni", "1b", 0, 0.5, 0.5588], ["Ni", "1c", 0.5, 0, 0.2227], ["Cu", "1d", 0.5, 0.5, 0.0652]], "relaxed_in": "r²SCAN", "starting_structure": "a calculated one from the Alexandria database"}, "ground_state": {"method": "r²SCAN", "program": "dft", "energy_above_hull_meV_per_atom": 17}, "notes_on_the_results": {"notes": ["By their coarse meshes of k-points, the list's energies can be several meV off.", "The magnetic order is undecided, since a rougher run with opposed spins, which are slight within the atomic spheres, ended near or below parallel spins and wasn't followed up. The values are for the lowest of the other states. DFT often gives a metal weak moments that the real one lacks, so this one's may not be real.", "No state is clearly lower than this one, of those found from seven collinear starts. The list's distances and energies, per magnetic atom, are from rougher runs with fewer k-points, on the structure relaxed from parallel spins. With the two compared states relaxed and with the full k-points, the best other state lies 8.3 meV per magnetic atom higher. One rougher run, whose opposed spins are slight within the atomic spheres, ended 0.1 meV per magnetic atom below parallel spins, and isn't counted among the other states. So parallel spins may lead by less or not at all. The atoms that count as magnetic here are 1/4 of the Zr."]}}